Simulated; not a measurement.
{"formula": "Cs2NaGdP2", "space_group": "Ibam", "property": "band gap and magnetic moments under pressure", "method": {"name": "r²SCAN+rVV10, from cells of slightly less and more volume with the shape and atoms relaxed, at 0 K", "program": "dft", "known_error": "In our tests of r²SCAN on nine mostly stiff crystals without moments, the gap's dE/d ln V was on average 1.0 eV from the measured one and its dE/dP 7 meV per GPa, though a soft crystal's error per GPa can be many times that, and those tests say nothing of a magnet's slopes."}, "notes": ["The remaining notes are on the crystal's structure and ground state.", "The gap in r²SCAN+rVV10 is typically 20 to 30% too narrow, by our tests.", "r²SCAN+rVV10 can choose the wrong magnetic order, or give one to a crystal that really has none."], "caution": "Some of these results are doubtful; see the notes after them.", "structure": {"cell": {"a": 7.077, "b": 15.966, "c": 7.101}, "sites": [["Cs", "8j", 0.2053, 0.1839, 0], ["Na", "4a", 0, 0, 0.25], ["Gd", "4b", 0.5, 0, 0.25], ["P", "8j", 0.2237, 0.4107, 0]], "relaxed_in": "r²SCAN+rVV10", "starting_structure": "a calculated one, made by putting other elements into a structure from the Materials Project or the Crystallography Open Database and relaxing it with the learned potential PET-OMat"}, "values": {"gap_slope_with_pressure_meV_per_GPa": -28.6, "gap_slope_with_log_volume_eV": 0.7, "least_direct_gap_slope_with_log_volume_eV": 0.32, "log_moment_slope_with_log_volume": 0.01, "hydrostatic_bulk_modulus_GPa": 24.6}, "ground_state": {"method": "r²SCAN+rVV10", "program": "dft", "energy_above_hull_meV_per_atom": 0, "band_gap_eV": 1.39, "magnetic_order": "ferromagnetic", "kind_of_order_is_decided_in_this_method": false}, "notes_on_the_results": {"notes": ["With 2% less and more volume (steps of 0.02 in ln V), and the shape and atoms relaxed, in the same magnetic order, the pressure changes by +0.52 and −0.47 GPa, which is a bulk modulus of 24.6 GPa. Each 1% of volume changes a by 0.33%, b by 0.36% and c by 0.31%.", "The r²SCAN+rVV10 gap changes by −15 meV when squeezed and by +14 meV when stretched, so dE/d ln V is 0.70 eV and dE/dP is −28.6 meV per GPa.", "The least direct gap changes by −7 meV when squeezed and by +6 meV when stretched, so its dE/d ln V is 0.32 eV and its dE/dP is −12.8 meV per GPa.", "The integral of the spin density's size, which is 1.24 μB per atom, changes by −0.02% when squeezed and by +0.02% when stretched, so d ln m/d ln V is 0.01. The net moment doesn't change.", "A slope of under 1 eV in the volume is within the method's error, so even its sign is unsure.", "The remaining notes are on the crystal's structure and ground state.", "The magnetic order is undecided, since the lowest states are too close to rank with confidence.", "The gap depends on the order: in r²SCAN+rVV10 and on the same k-points, another state, with opposed spins and no net moment, has a gap that is 0.16 eV wider."]}, "run_times": {"this_property": ["r²SCAN+rVV10 relaxation in a fixed cell, 6 runs (12 atoms, 120 k-points, spin-polarised): from 22 s (1 step) to 51 s (3 steps) on 16 vCPUs (Intel Xeon), summing to 3.5 min.", "r²SCAN+rVV10 single point with band energies, 3 runs (12 atoms, 120 k-points, spin-polarised): from 16 s (bands at 28 k-points) to 39 s (bands at 29 k-points) on 16 vCPUs (Intel Xeon), summing to 84 s.", "Together these used 79 vCPU-minutes."]}}